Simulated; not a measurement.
{"title": "an adsorbed RuO taking O from the terrace, and leaving as RuO₂, on Ru(10-10) with 9 O on the cell's terrace", "sort": "a metal adatom's uptake of a ligand, and its desorption", "process": "chemical etching, by neutral molecules or atoms in a vacuum, with no ions, light or solvent", "equation": "*RuO + *O → RuO₂(g)", "notation": "A star marks an atom or group that is bound to the metal, and (g) one molecule in the gas. The adatom is written with every ligand that touches it, whether or not that also touches the terrace.", "surface": "Ru(10-10), with one Ru adatom as *RuO, and 9 further O on the terrace in each cell (9.8 per nm²). A learned potential relaxed 240 arrangements, and DFT 3 of the lowest that have just those ligands on the adatom, a further O near it and a whole terrace. The lowest that kept those ligands and the terrace in DFT began the search for paths. But the energies count from a form that r²SCAN+rVV10 puts about 0.24 eV lower. It came from a later check, which compared the minima that DFT had already met with any new ones that a learned potential proposed and DFT relaxed, with the further O at any distance. Another may be lower still.", "series": [{"series": "A metal's adatom takes a ligand from the terrace and desorbs (the element that it takes: O; the atoms of that element that it already has: 1; its other ligands, which are O atoms: 0; the atoms of that element on the cell's terrace: 9)", "what_changes": "the metal and its face", "here": "Ru on Ru(10-10)"}, {"series": "A metal's adatom takes a ligand from the terrace and desorbs (the metal and its face: Ru on Ru(10-10); the element that it takes: O; its other ligands, which are O atoms: 0; the atoms of that element on the cell's terrace: 9)", "what_changes": "the atoms of that element that it already has", "here": 1}, {"series": "A metal's adatom takes a ligand from the terrace and desorbs (the metal and its face: Ru on Ru(10-10); the element that it takes: O; the atoms of that element that it already has: 1; its other ligands, which are O atoms: 0)", "what_changes": "the atoms of that element on the cell's terrace", "here": 9}], "method": {"slab": "The slab was cut from the bulk crystal, with 8 atomic layers. The lowest 4 are held at the bulk's places. For this record DFT relaxed all but the 32 held atoms of the slab's 75 (Ru₆₅O₁₀), in a periodic cell of 10.79 by 10.07 Å at 122° (0.92 nm²) that is 22.5 Å high.", "dft": "Plane-wave PAW DFT, with a cutoff of 540 eV (around which the plane waves fade out), a 3×3 mesh of k-points centred on Γ, Gaussian smearing of 0.2 eV and a dipole correction. Each gas is one molecule in a box, at the same cutoff. Structures were converged on r²SCAN+rVV10's own forces, to 0.03 eV/Å unless a doubt says otherwise, by our optimiser, in which a learned potential only chooses the next point. Each energy is then a single point with a search for lower electronic states, magnetic ones included. The values in rev-vdW-DF2 and RPBE are such single points on r²SCAN+rVV10's structures, and not those methods' own minima or saddles. RPBE has no dispersion term, so can put a state that dispersion binds, as it does a large adsorbed molecule, far too high.", "search": "Paths were searched with the potential PET-MAD (PET-MAD-S 1.6, learned from r²SCAN without spin), with D3(BJ) added. From 8 choices of reacting atoms it relaxed 393 poses with the bonds half made, tried to climb from 46 of them to saddles, and drove the bonds from 40 other starts, and found 48 paths, repeats included. The choices were of these sorts: with O pulled along the terrace; with O pulled off the terrace. 2 of the lowest paths were then tried in DFT. The record gives the lowest, preferring those without side reactions. Each saddle has a negative curvature in DFT, and was followed down on both sides. A lower path, or another reaction altogether, may exist. Beside those counts, a second search from 62 new starts, with another learned potential, offered DFT no further path. The path leaves out a move of over 1 Å on the terrace. So a learned potential tried 253 hops, turns and uptakes, in search of a whole route, with any minima that the terrace's symmetry or an exchange of like atoms relates taken as one. That gave none.", "zero_point_terms": "They are harmonic, from the vibrations of 9 atoms at and around the reacting bonds, with all the others held.", "warnings": "The optimiser's points go through the program's interface for dynamics, which can warn of a trajectory's energy whenever the search jumps to an unrelated structure. A real change of electronic state at a given structure shows against its single point, and is then listed as a doubt."}, "known_errors": ["This sort of step hasn't been checked against measurements. In a related check of 14 measured bonds of H, O, Cl and I atoms to metals, r²SCAN+rVV10 overbound by a mean 12% (28% in the four with a halogen), where RPBE erred by 5%.", "In 25 such steps whose site and path were searched again, from other seeds and harder, the barrier moved by a mean 0.09 eV (16%). It fell by 0.1 to 0.2 eV in four, and rose by 0.1 to 0.5 eV in six. ", "Energies are electronic ones, extrapolated to no smearing, with no zero-point, thermal or entropy terms and no spin–orbit coupling. They hold for this slab and coverage, and the slab's size wasn't varied for this case.", "The adatom stands for one that a step edge, an ion or earlier etching has supplied, and the cost of making it isn't included. Real metals often etch through a thicker reacted layer, or as dimers and trimers, which weren't calculated."], "doubts": ["The leaving molecule has an open shell, for which semilocal DFT without spin–orbit coupling is less sure. That bears only on the energies to the gas.", "Some of these results are doubtful; see the notes after them."], "reacting_bonds": {"mechanism_searched": "The adatom binds one more O, which may also stay bound to the terrace. The path ends at the adsorbed RuO₂, if that has a minimum, and the desorption is then given only as an energy.", "bonds_to_form": ["Ru65–O67"], "bonds_free_to_break_or_stay": ["Ru51–O67", "Ru59–O67"]}, "outcome": "One saddle was found on the path. The step's largest rise is from the surface before the step to the products apart. At the path's end the new ligand is on 2 terrace atoms.", "values": [{"quantity": "barrier", "definition": "The energy of the saddle less that of the surface before the step. The path itself starts 0.23 eV above the latter, and no barrier between those two was calculated.", "eV": {"r²SCAN+rVV10": 0.52, "rev-vdW-DF2": 0.49, "RPBE": 0.53}, "agreement": "The slab's 2 methods with dispersion span 0.03 eV, or 6% of r²SCAN+rVV10's value.", "zero_point_term_to_add_eV": {"r²SCAN+rVV10": -0.04}}, {"quantity": "reverse barrier", "definition": "The energy of the saddle less that of the path's end.", "eV": {"r²SCAN+rVV10": 0.28, "rev-vdW-DF2": 0.39, "RPBE": 0.44}, "agreement": "The slab's 2 methods with dispersion span 0.11 eV, or 39% of r²SCAN+rVV10's value.", "zero_point_term_to_add_eV": {"r²SCAN+rVV10": -0.02}}, {"quantity": "largest rise", "definition": "Each method's own largest rise from one state to a later one, between the reactants and the products, among the states that it calculated. In r²SCAN+rVV10 it's from the surface before the step to the products apart.", "eV": {"r²SCAN+rVV10": 2.99, "rev-vdW-DF2": 2.45, "RPBE": 0.91}, "agreement": "The slab's 2 methods with dispersion span 0.54 eV, or 18% of r²SCAN+rVV10's value.", "zero_point_term_to_add_eV": {"r²SCAN+rVV10": -0.05}}, {"quantity": "reaction energy", "definition": "The energy of the products apart less that of the surface before the step. It's negative where the step releases energy. The surface after is the lowest of 4 relaxed forms.", "eV": {"r²SCAN+rVV10": 2.99, "rev-vdW-DF2": 2.45, "RPBE": 0.91}, "agreement": "The slab's 2 methods with dispersion agree on the sign, and span 0.54 eV, or 18% of r²SCAN+rVV10's value. RPBE, without dispersion, has the same sign as r²SCAN+rVV10.", "zero_point_term_to_add_eV": {"r²SCAN+rVV10": -0.05}}, {"quantity": "reaction energy before anything leaves", "definition": "The energy of the path's end less that of the surface before the step. The path's end may not be the adsorbed product's lowest form.", "eV": {"r²SCAN+rVV10": 0.24, "rev-vdW-DF2": 0.1, "RPBE": 0.1}, "agreement": "The slab's 2 methods with dispersion agree on the sign, and span 0.14 eV, or 58% of r²SCAN+rVV10's value. RPBE, without dispersion, has the same sign as r²SCAN+rVV10.", "zero_point_term_to_add_eV": {"r²SCAN+rVV10": -0.01}}, {"quantity": "desorption energy of what leaves", "definition": "The energy of the products apart less that of the path's end. It includes the surface's relaxation afterwards, and no barrier to it was searched for. The path's end may not be the adsorbed product's lowest form.", "eV": {"r²SCAN+rVV10": 2.75, "rev-vdW-DF2": 2.35, "RPBE": 0.82}, "agreement": "The slab's 2 methods with dispersion agree on the sign, and span 0.40 eV, or 15% of r²SCAN+rVV10's value. RPBE, without dispersion, has the same sign as r²SCAN+rVV10.", "zero_point_term_to_add_eV": {"r²SCAN+rVV10": -0.04}}, {"quantity": "reaction energy to the lowest adsorbed product found", "definition": "The energy of the lowest adsorbed product of a separate search, to which no path was calculated, less that of the surface before the step. In it the adatom is on 4 terrace atoms, and has O at 1.95 Å (on 2 terrace atoms) and O at 1.96 Å (on 2 terrace atoms).", "eV": {"r²SCAN+rVV10": -1.22, "rev-vdW-DF2": -1.29, "RPBE": -1.3}, "agreement": "The slab's 2 methods with dispersion agree on the sign, and span 0.07 eV, or 6% of r²SCAN+rVV10's value. RPBE, without dispersion, has the same sign as r²SCAN+rVV10."}, {"quantity": "desorption energy from the lowest adsorbed product found", "definition": "The energy of the products apart less that of this adsorbed product. No barrier to it was searched for.", "eV": {"r²SCAN+rVV10": 4.21, "rev-vdW-DF2": 3.75, "RPBE": 2.21}, "agreement": "The slab's 2 methods with dispersion agree on the sign, and span 0.46 eV, or 11% of r²SCAN+rVV10's value. RPBE, without dispersion, has the same sign as r²SCAN+rVV10."}], "rate_constants": {"about": "log₁₀ of rates in s⁻¹ over one saddle at one site, by harmonic transition-state theory. Each takes its method's energies, and r²SCAN+rVV10's quantum vibrations of the atoms that the zero-point terms cover, with those under 50 cm⁻¹ raised to that. The spread is that of the methods with dispersion. It isn't the whole error, since tunnelling, other paths, anharmonic motion and the other atoms' entropy are left out. None is given where a barrier is too low for the theory, or from a molecule that the method binds by under 3kT. They haven't been checked against measurements, and aren't rates of growth or etching.", "tables": [{"of": "From the surface before the step over the saddle. The products lie above this saddle, so the whole step can be far slower.", "rates": [{"celsius": 25, "log10_per_second": {"r²SCAN+rVV10": 4.3, "rev-vdW-DF2": 4.9, "RPBE": 4.2}, "spread_in_decades": 0.6}, {"celsius": 250, "log10_per_second": {"r²SCAN+rVV10": 8.1, "rev-vdW-DF2": 8.4, "RPBE": 8.0}, "spread_in_decades": 0.3}, {"celsius": 600, "log10_per_second": {"r²SCAN+rVV10": 10.0, "rev-vdW-DF2": 10.2, "RPBE": 10.0}, "spread_in_decades": 0.2}]}, {"of": "Backwards from the path's end over the saddle.", "rates": [{"celsius": 25, "log10_per_second": {"r²SCAN+rVV10": 8.3, "rev-vdW-DF2": 6.5, "RPBE": 5.7}, "spread_in_decades": 1.8}, {"celsius": 250, "log10_per_second": {"r²SCAN+rVV10": 10.3, "rev-vdW-DF2": 9.3, "RPBE": 8.8}, "spread_in_decades": 1.0}, {"celsius": 600, "log10_per_second": {"r²SCAN+rVV10": 11.4, "rev-vdW-DF2": 10.8, "RPBE": 10.5}, "spread_in_decades": 0.6}]}]}, "notes": ["In the surface after the step the other adsorbed O atoms are in the lowest arrangement that was relaxed for this record, so the energies to the gas include their rearranging.", "In rev-vdW-DF2 the atoms' moments differ much from r²SCAN+rVV10's in the surface before the step, the saddle, the path's end and the surface after the step.", "In RPBE the atoms' moments differ much from r²SCAN+rVV10's in the surface before the step, the saddle, the path's end and the surface after the step."], "states": {"about": "All of these are r²SCAN+rVV10's, unless a key names another method. An atom's number is its place in the cell, and a bonded neighbour is any atom within about 1.3 times the sum of the covalent radii, which at a saddle can be a mere contact. Energies count from the surface before the step, with any arriving gas far away. An imaginary wavenumber is from DFT's curvature along a direction that the optimiser's model gave, so its size is a lower limit. Atoms' moments are Hirshfeld's. Where a molecule has no bound empty level, its LUMO is a state of its box. A d band's centre is taken from 10 eV below the Fermi level to 5 eV above. The dipole is the whole cell's, and is positive where its positive end is on top.", "in_order": [{"state": "the surface before the step", "is": "a minimum", "energy_eV": 0.0, "lengths_Å": {"Ru65–O67": 3.26, "Ru51–O67": 2.03, "Ru59–O67": 1.97}, "bonded_neighbours_Å": {"Ru51": "O67 2.03, 10 Ru at 2.57 to 2.70", "Ru59": "O67 1.97, O71 2.00, 8 Ru at 2.58 to 2.81", "Ru65": "O66 1.92, Ru62 2.54, Ru49 2.54, Ru64 2.55", "O67": "Ru59 1.97, Ru51 2.03, Ru57 2.03"}, "bader_charges_e": {"Ru51": 0.3, "Ru59": 0.57, "Ru65": 0.68, "O67": -0.85}, "moments_muB": {"cell": 4.83, "Ru51": 0.02, "Ru59": -0.02, "Ru65": 1.55, "O67": 0.0}, "work_function_eV": 5.74, "d_band_centres_from_the_fermi_level_eV": {"Ru51": -2.17, "Ru59": -1.94, "Ru65": -1.5}, "cell's_moment_by_method_muB": {"r²SCAN+rVV10": 4.8, "rev-vdW-DF2": 1.0, "RPBE": 1.2}, "dipole_e_Å": -0.46}, {"state": "the path's start", "is": "a minimum", "energy_eV": 0.23, "lengths_Å": {"Ru65–O67": 3.04, "Ru51–O67": 2.01, "Ru59–O67": 2.02}, "other_bonds_since_the_reactants": "Ru50–O70, Ru56–O70, Ru58–O73, Ru59–O75 and Ru62–O71 formed, and Ru50–O75, Ru56–O75, Ru58–O70, Ru59–O71 and Ru63–O73 parted"}, {"state": "the saddle", "is": "a saddle", "energy_eV": 0.52, "lengths_Å": {"Ru65–O67": 2.08, "Ru51–O67": 2.28, "Ru59–O67": 2.05}, "angles_deg": {"Ru51–O67–Ru65": 75, "Ru59–O67–Ru65": 151}, "imaginary_wavenumber_per_cm": 166, "bonded_neighbours_Å": {"Ru51": "O67 2.28, 11 Ru at 2.59 to 2.72", "Ru59": "O75 1.89, O67 2.05, 8 Ru at 2.47 to 2.95", "Ru65": "O66 2.06, O67 2.08, Ru64 2.51, Ru49 2.51, Ru57 2.57, Ru51 2.65", "O67": "Ru59 2.05, Ru65 2.08, Ru57 2.09, Ru51 2.28"}, "bader_charges_e": {"Ru51": 0.14, "Ru59": 0.72, "Ru65": 0.69, "O67": -0.92}, "moments_muB": {"cell": 5.5, "Ru51": 0.06, "Ru59": 0.06, "Ru65": 1.9, "O67": 0.09}, "work_function_eV": 5.97, "dipole_e_Å": -0.58, "other_bonds_since_the_reactants": "Ru50–O70, Ru56–O70, Ru57–Ru65, Ru58–O73, Ru59–O75 and Ru62–O71 formed, and Ru50–O75, Ru56–O75, Ru58–O70, Ru59–O71, Ru62–Ru65 and Ru63–O73 parted"}, {"state": "the path's end", "is": "a minimum", "energy_eV": 0.24, "lengths_Å": {"Ru65–O67": 2.02, "Ru51–O67": 2.82, "Ru59–O67": 2.04}, "bonded_neighbours_Å": {"Ru51": "11 Ru at 2.57 to 2.69", "Ru59": "O75 1.90, O67 2.04, 8 Ru at 2.52 to 2.91", "Ru65": "O67 2.02, O66 2.08, Ru57 2.45, Ru64 2.53, Ru49 2.56, Ru51 2.57", "O67": "Ru65 2.02, Ru57 2.03, Ru59 2.04"}, "bader_charges_e": {"Ru51": 0.05, "Ru59": 0.7, "Ru65": 0.67, "O67": -0.85}, "moments_muB": {"cell": 4.55, "Ru51": 0.08, "Ru59": -0.06, "Ru65": 1.25, "O67": 0.05}, "work_function_eV": 6.06, "dipole_e_Å": -0.63, "other_bonds_since_the_reactants": "Ru50–O70, Ru51–Ru65, Ru56–O70, Ru57–Ru65, Ru58–O73, Ru59–O75 and Ru62–O71 formed, and Ru50–O75, Ru56–O75, Ru58–O70, Ru59–O71, Ru62–Ru65 and Ru63–O73 parted"}, {"state": "the surface after the step", "is": "a minimum", "bonded_neighbours_Å": {"Ru51": "O75 2.04, 10 Ru at 2.60 to 2.77", "Ru59": "O74 2.00, O68 2.03, 8 Ru at 2.47 to 2.92"}, "bader_charges_e": {"Ru51": 0.23, "Ru59": 0.56}, "moments_muB": {"cell": 0.0, "Ru51": 0.0, "Ru59": 0.03}, "work_function_eV": 6.2, "cell's_moment_by_method_muB": {"r²SCAN+rVV10": 0.0, "rev-vdW-DF2": 0.0, "RPBE": 0.0}, "dipole_e_Å": -0.66}, {"state": "the leaving gas", "is": "a molecule of RuO₂", "lengths_Å": {"Ru65–O67": 1.67}, "bonded_neighbours_Å": {"Ru65": "O66 1.67, O67 1.67", "O67": "Ru65 1.67"}, "bader_charges_e": {"Ru65": 1.48, "O67": -0.74}, "homo_lumo_gap_eV": {"r²SCAN+rVV10": 1.71}}]}, "structures": {"about": "Positions in Å of the reacting groups and the atoms that hold them, with the vacuum along +z. The minima and saddles are r²SCAN+rVV10's. The slab is periodic in its plane, so two bonded atoms may be printed a cell apart.", "the path's start": "Ru49 4.03 5.26 12.90; Ru51 6.74 5.35 12.99; Ru57 5.31 7.36 13.85; Ru59 8.22 7.35 13.86; Ru62 2.64 3.27 13.91; Ru63 2.77 7.31 13.87; Ru64 5.41 3.25 13.73; Ru65 4.15 4.83 15.34; O66 4.04 6.82 15.34; O67 6.76 6.28 14.77", "the saddle": "Ru49 4.01 5.24 12.92; Ru51 6.72 5.34 13.03; Ru57 5.31 7.42 13.86; Ru59 8.26 7.38 13.89; Ru62 2.64 3.27 13.88; Ru63 2.75 7.30 13.88; Ru64 5.41 3.20 13.68; Ru65 5.15 5.20 15.16; O66 4.03 6.92 15.35; O67 6.79 6.48 15.00", "the path's end": "Ru49 4.05 5.26 12.95; Ru51 6.72 5.31 12.93; Ru57 5.38 7.43 13.91; Ru59 8.16 7.28 13.97; Ru62 2.65 3.28 13.88; Ru63 2.77 7.30 13.89; Ru64 5.42 3.22 13.69; Ru65 5.39 5.30 15.13; O66 4.07 6.89 15.34; O67 6.70 6.82 15.32"}, "notes_on_the_results": {"doubts": ["Another form of this site took a further ligand with no barrier as DFT relaxed it, and ended 1.23 eV below the one from which the first paths were sought.", "In r²SCAN+rVV10 this slab is slightly lower with weak magnetic moments, which are probably an artefact of the functional.", "The relaxation of the leaving gas ran out of steps, with a largest force of 0.03 eV/Å.", "The single point of the leaving gas, whose energy is the one used, lies 0.11 eV below the run that made its structure, so the two are probably in different electronic states.", "The single point of the leaving gas has a largest force of 0.43 eV/Å."]}, "run_times": ["search for an adatom's site with the learned potential PET-MAD and D3(BJ), 2 runs (75 atoms): 694 to 763 s each on 16 vCPUs (AMD EPYC, Intel Xeon).", "r²SCAN+rVV10 relaxation, with the learned potential PET-MAD choosing the steps, 22 runs (72 to 75 atoms): 203 to 2,116 s each on 16 vCPUs (AMD EPYC, AMD EPYC 9755, Intel Xeon).", "r²SCAN+rVV10 single point, with a search for lower electronic states, 25 runs (72 to 75 atoms): 672 to 4,628 s each on 16 vCPUs (AMD EPYC, AMD EPYC 9755, Intel Xeon, Intel Xeon 6975P-C, Intel Xeon Platinum 8488C).", "r²SCAN+rVV10 relaxations of a molecule in the DFT code, from several shapes and spins (3 atoms): 1,107 s on 8 vCPUs (AMD EPYC).", "starts for a second search with the learned potential PET-MAD and D3(BJ), 2 runs (75 atoms): 158 to 160 s each on 8 vCPUs (Intel Xeon).", "searches for saddles and their ends with a learned potential, and not DFT, 7 runs (75 atoms): 18 to 103 s each on one shared H100.", "search for the step's paths with the learned potential PET-MAD and D3(BJ), 2 runs (75 atoms): 512 to 1,687 s each on 16 vCPUs (AMD EPYC, Intel Xeon).", "single points on a second search's paths with the learned potential PET-MAD and D3(BJ) (75 atoms): 31 s on 4 vCPUs (Intel Xeon).", "r²SCAN+rVV10 search for saddles and their ends in the DFT code, with the learned potential PET-MAD choosing the steps (75 atoms): 4,580 s on 16 vCPUs (Intel Xeon).", "relaxations with the learned potential PET-MAD and D3(BJ) (72 atoms): 392 s on 8 vCPUs (Intel Xeon).", "r²SCAN+rVV10 relaxation of a molecule in the DFT code, with the learned potential PET-MAD choosing the steps, 4 runs (3 atoms): 294 to 555 s each on 8 vCPUs (AMD EPYC, Intel Xeon).", "r²SCAN+rVV10 single point of a molecule in the DFT code, with a search for lower electronic states, 2 runs (3 atoms): 237 to 373 s each on 8 vCPUs (AMD EPYC).", "rev-vdW-DF2 single point of a molecule in the DFT code, with a search for lower electronic states (3 atoms): 186 s on 8 vCPUs (AMD EPYC 9755).", "RPBE single point of a molecule in the DFT code, with a search for lower electronic states (3 atoms): 54 s on 8 vCPUs (AMD EPYC 9755).", "rev-vdW-DF2 single point, with a search for lower electronic states, 2 runs (75 atoms): 441 to 610 s each on 16 vCPUs (AMD EPYC 9755).", "RPBE single point, with a search for lower electronic states, 2 runs (75 atoms): 439 to 585 s each on 16 vCPUs (AMD EPYC 9755).", "rev-vdW-DF2 single points on 3 structures in the DFT code, with a search for lower electronic states (75 atoms): 1,629 s on 16 vCPUs (AMD EPYC 9755).", "RPBE single points on 3 structures in the DFT code, with a search for lower electronic states (75 atoms): 1,494 s on 16 vCPUs (AMD EPYC 9755).", "r²SCAN+rVV10 force constants by finite differences in the DFT code, 4 runs (72 to 75 atoms): 3,004 to 7,428 s each on 16 vCPUs (AMD EPYC, AMD EPYC 9755).", "r²SCAN+rVV10 force constants by finite differences in the DFT code (3 atoms): 74 s on 8 vCPUs (AMD EPYC 9755).", "relaxations with a learned potential, and not DFT (75 atoms): 1 s on one shared H100."]}